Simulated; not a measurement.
{"formula": "CuHf4N3", "space_group": "R-3m", "property": "electric field gradients and quadrupole couplings", "method": {"name": "r²SCAN", "program": "dft", "known_error": "In our tests on 74 crystals, 83 quadrupole couplings of various elements lay typically 10% from the measured ones, and within 25% four times in five, though small ones can be far off."}, "notes": ["The gradients are for atoms at rest. Vzz is the tensor's principal value of largest size. A coupling is the size of eQVzz/h, for the isotope's tabulated quadrupole moment Q (Stone, IAEA, INDC(NDS)-0833, 2021). A site's number counts its element's sites in the structure's order.", "Spin–orbit coupling is left out, which can move the gradients at and beside Hf. In our tests it moved some heavy elements' by next to nothing, and Bi's in Bi₂Se₃ by over half."], "structure": {"cell": {"a": 3.202, "c": 35.605}, "sites": [["Cu", "3a", 0, 0, 0], ["Hf", "6c", 0, 0, 0.1288], ["Hf", "6c", 0, 0, 0.3905], ["N", "3b", 0, 0, 0.5], ["N", "6c", 0, 0, 0.2394]], "relaxed_in": "r²SCAN", "starting_structure": "a calculated one, made by putting other elements into a structure from the Materials Project or the Crystallography Open Database and relaxing it with the learned potential PET-OMat"}, "values": {"sites": {"Cu": {"Vzz_1e21_V_per_m2": -4.43, "asymmetry": 0.0, "Vzz_axis": "along c", "isotope": "63Cu", "quadrupole_coupling_size_MHz": 23.6, "highest_NQR_line_MHz": 11.8}, "Hf1": {"Vzz_1e21_V_per_m2": -0.08, "asymmetry": 0.0, "isotope": "177Hf", "quadrupole_coupling_size_MHz": 6.28, "highest_NQR_line_MHz": 1.35}, "Hf2": {"Vzz_1e21_V_per_m2": 11.2, "asymmetry": 0.0, "isotope": "177Hf", "quadrupole_coupling_size_MHz": 912, "highest_NQR_line_MHz": 196}, "N1": {"Vzz_1e21_V_per_m2": -0.45, "asymmetry": 0.0, "isotope": "14N", "quadrupole_coupling_size_MHz": 0.222, "highest_NQR_line_MHz": 0.166}, "N2": {"Vzz_1e21_V_per_m2": -0.31, "asymmetry": 0.0, "isotope": "14N", "quadrupole_coupling_size_MHz": 0.154, "highest_NQR_line_MHz": 0.115}}}, "ground_state": {"method": "r²SCAN", "program": "dft", "energy_above_hull_meV_per_atom": 85, "magnetic_order": "none"}, "notes_on_the_results": {"notes": ["By Löwdin's projections, Cu's d orbitals hold 9.67 electrons, and dxy + dx²−y² − (dxz + dyz)/2 − dz² is +0.07, with z along the axis of Vzz. These counts move charge from anions to cations, so they compare only between sites with like neighbours, and to about 0.03 electron. A positive imbalance makes Vzz more positive, but uneven p orbitals, which aren't counted, often outweigh it.", "At Hf1, Hf2, N1 and N2, a coarser mesh of k-points may change the gradient by up to a quarter, or by 0.04 × 10²¹ V/m² where it is small."]}, "run_times": {"this_property": ["r²SCAN single point with electric field gradients, 2 runs (8 atoms): 14 s (2,000 k-points) and 21 s (4,563 k-points) on 16 vCPUs.", "r²SCAN single point (8 atoms, 1,024 k-points): 21 s on 4 vCPUs (AMD EPYC).", "Together these used 11 vCPU-minutes."]}}